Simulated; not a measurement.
{"step": "CH2C* → CHC* + H*", "face": "β-Mo₂N(001)", "about": "Part of a network of reactions for the thermal atomic layer deposition of Mo2N on itself. The slab was cut from the crystal at rev-vdW-DF2's lattice (a = 4.244, c = 7.987 Å), and is 10.3 Å thick, with its lowest 67% of atoms held and Mo and N outermost. In rev-vdW-DF2 it had the lowest surface energy of 12 endings with the film's own formula, of 8 low-index faces that aren't polar, each in its smallest cell. In rev-vdW-DF2's tests of this slab with Cl, CO and an adatom, a finer k-mesh than the energies' moved an energy of adsorption by up to 0.03 eV (1.3%), a wider cell (where the site was the same) by 0.01 eV (0.4%), and more held layers by 0.01 eV (0.6%), where the percentages are of those energies' mean size. In rev-vdW-DF2 3.5% of the bulk crystal's phonon modes are imaginary, down to 125i cm⁻¹, so it may distort, though this slab didn't. By that functional's static energies this ending would take up more N wherever the film is stable, so a lone fragment here binds to a face that would probably be partly covered. Vibrations are taken on a rigid slab, so by the reduced mass the stretch of a bond to one of its N, other than H's, can be a quarter or more too low. The film is taken to be this form of the crystal, though it may grow in another, or be amorphous.", "method": "Plane-wave PAW DFT in our DFT code. rev-vdW-DF2 made the structures and vibrations, from starts that learned potentials proposed, and r²SCAN+rVV10, optB88-vdW and RPBE are single points on those structures. optB88-vdW is close kin to rev-vdW-DF2, so their agreement shows little, and RPBE has no dispersion, so it binds large fragments too weakly. A star marks what is adsorbed. Each fragment is alone in its cell on a clean face, where a film that grows is crowded and rough. Energies are electronic, with no zero-point energy unless they say so. The slab is Mo72N36, with its lowest 72 atoms held, in a cell of 1.08 nm² by 25 Å, with a dipole correction. Its k-mesh is 2×2 shifted for structures and 3×3 shifted for energies, which are extrapolated from a Gaussian smearing of 0.2 eV. Each energy had a search for lower electronic states. rev-vdW-DF2's also tested for a magnet, and the other methods have spin only where it found one. Wavenumbers are with the slab held still, so by the reduced mass the stretch of a bond to one of its atoms is too low, by up to about half where that atom is much the lighter. Reactants and products are each at their lowest found, and apart, from runs that aren't among those timed here. Atoms count as bonded within 1.22 times the sum of their covalent radii plus 0.1 Å, and hollows of different stacking aren't told apart.", "search": "The learned potential PET-MAD began 18 scans and 40 guesses with the bonds half made, and refined the lowest, which it also tried at 24 other places. Another learned potential climbed from 32 copies of the lowest tops. DFT tried 1 of the lowest paths, and a lower one may exist. Moves between sites and conformers are taken to be faster than the step. One calculator jumped between all these structures, which is the likely cause of any warning on its trajectory's energy.", "known_errors": ["Against 15 barriers of small molecules on Ru, Rh, Ir and NiAl, derived from measurements (three are those of functionals that match molecular beams, one of them RPBE), the mean absolute error was 0.41 eV (46% of the mean size) in rev-vdW-DF2, 0.50 (55%) in r²SCAN+rVV10, 0.35 (39%) in optB88-vdW and 0.16 (18%) in RPBE. On average rev-vdW-DF2 put the 7 from the gas 0.56 eV (77%) too low, the 5 splittings on the surface 0.29 eV (31%) too low and the 3 recombinations 0.28 eV (22%) too high. In rev-vdW-DF2, 29 differences between them of over 0.2 eV (0.87 on average) were 58% off, and 86% had the right sign. So rev-vdW-DF2 missed our pass mark (0.2 eV and 25%, with differences under 50% off and 85% right in sign). RPBE met it. Trends between faces are barely tested. No measured case had a halogen, a precursor or a large ligand, or was on Mo or a silicide.", "A random 162 steps were searched again on PET-MAD alone, about three times as hard and from another seed. In rev-vdW-DF2 its top was over 0.1 eV lower (about 14% of a typical barrier) in 24, and that much higher in 11. Only 10 of the lower ones were converged saddles that lead to the products, and those were at most 0.5 eV lower.", "As a test of the program alone, VASP made r²SCAN+rVV10 single points on the same structures for 1099 steps of smaller fragments without spin. Its barriers differed from our DFT code's by a mean 0.004 eV (0.6% of their mean size), and by at most 0.03."], "outcome": "The top is a saddle that was converged on DFT's forces, with a negative curvature along its mode. DFT relaxations from its two sides gave the structures before and after it. Those could stop at 0.05 eV/Å, so either may be a shelf and no true minimum.", "top_above_the_reactants_eV": {"rev-vdW-DF2": 0.77, "r²SCAN+rVV10": 0.79, "optB88-vdW": 0.8, "RPBE": 0.9, "range": "0.13 eV, 16% of their mean size (0.03 eV without RPBE)"}, "reaction_energy_eV": {"rev-vdW-DF2": 0.39, "r²SCAN+rVV10": 0.47, "optB88-vdW": 0.46, "RPBE": 0.58, "range": "0.19 eV, 40% of their mean size (0.08 eV without RPBE)", "signs": "agree"}, "rates": {"about": "By transition-state theory, at kT/h over the highest in free energy of the top and the two sides, with no tunnelling, diffusion or count of equivalent paths. Where two fragments meet, a constant is per site, and is to be multiplied by both coverages. The adsorbate's atoms vibrate harmonically on a rigid slab, with imaginary modes and those under 50 cm⁻¹ raised to that, which understates the entropy of what is loosely bound.", "°C": [200, 300, 400], "forward": {"rev-vdW-DF2_zero_point_change_to_the_top_eV": -0.14, "rev-vdW-DF2_prefactor_over_the_top_at_300_°C_per_s": "7.9e+12", "log10_rate_constant_per_s": {"rev-vdW-DF2": [6.1, 7.4, 8.2], "r²SCAN+rVV10": [6.0, 7.2, 8.1], "optB88-vdW": [5.8, 7.1, 8.0], "RPBE": [4.7, 6.2, 7.3], "range": [1.4, 1.2, 0.9], "range_without_RPBE": [0.3, 0.3, 0.2]}}, "backward": {"rev-vdW-DF2_zero_point_change_to_the_top_eV": 0.06, "rev-vdW-DF2_prefactor_over_the_top_at_300_°C_per_s": "3.8e+12", "log10_rate_constant_per_s": {"rev-vdW-DF2": [7.8, 8.7, 9.2], "r²SCAN+rVV10": [8.5, 9.2, 9.7], "optB88-vdW": [8.2, 9.0, 9.5], "RPBE": [8.5, 9.2, 9.7], "range": [0.7, 0.5, 0.5], "range_without_RPBE": [0.7, 0.5, 0.5]}}}, "in_rev-vdW-DF2": {"apart": {"CH2C*": "C to 4 Mo; C to 1 Mo", "CHC*": "C to 4 Mo; C to 2 Mo", "H*": "H to 4 Mo"}, "along_the_path": {"before": {"eV_against_the_top_on_the_structures_mesh": -0.79, "parting_C2–H3_Å": 1.1, "bonded": "C to 4 Mo; C to 1 Mo"}, "top": {"eV_against_the_top_on_the_structures_mesh": 0.0, "parting_C2–H3_Å": 1.72, "bonded": "C to 4 Mo; C to 2 Mo; H to 1 Mo"}, "after": {"eV_against_the_top_on_the_structures_mesh": -0.35, "parting_C2–H3_Å": 2.99, "bonded": "C to 4 Mo; C to 2 Mo; H to 2 Mo"}}, "at_the_top": {"bonds_to_the_slab_Å": {"C1–Mo(s)": [2.13, 2.21, 2.29, 2.31], "C2–Mo(s)": [2.21, 2.31], "H3–Mo(s)": [1.77]}, "own_bonds_Å": {"C1–C2": 1.38, "C2–H4": 1.09}, "bader_charge_e": -1.26, "bader_charges_e": {"C1": -0.79, "C2": -0.35, "H3": -0.21, "H4": 0.09}, "work_function_eV": {"clean": 4.15, "with_it": 4.12}, "d_band_centre_of_the_bonded_atoms_when_clean_eV": -0.3, "largest_move_of_a_slab_atom_Å": 0.22, "wavenumbers_cm-1": "711i 302 313 350 408 450 653 772 954 1297 1746 3095", "structure_Å": "C1 0.00 0.00 0.72; C2 1.12 0.08 1.52; H3 2.02 -1.38 1.56; H4 1.23 0.11 2.61; Mo(s) 1.59 1.35 -0.22; Mo(s) -1.35 -1.44 -0.26; Mo(s) -1.29 1.38 -0.27; Mo(s) 1.57 -1.44 -0.16"}}, "doubts": ["Some of these results are doubtful; see the notes after them."], "notes_on_the_results": {"doubts": ["The top had the program's warning on its electronic state: density in vacuum."]}, "run_times": ["a search for a fragment's poses with the learned potential PET-MAD (112 atoms): 216 s on 16 vCPUs (Intel Xeon).", "a search for a step's saddles with the learned potential PET-MAD (112 atoms): 1,369 s on 16 vCPUs (Intel Xeon).", "rev-vdW-DF2 search for a saddle and its ends in our DFT code, with the learned potential PET-MAD choosing the steps (112 atoms): 1,089 s on 16 vCPUs (Intel Xeon).", "rev-vdW-DF2 relaxation of a slab in our DFT code (108 atoms): 56 s on 16 vCPUs (AMD EPYC).", "rev-vdW-DF2 single point on a slab in our DFT code, with a search for lower electronic states, 3 runs (108 to 112 atoms): 35 to 1,352 s each on 16 vCPUs (AMD EPYC, Intel Xeon).", "r²SCAN+rVV10 single point on a slab in our DFT code, with a search for lower electronic states, 2 runs (108 to 112 atoms): 332 to 781 s each on 16 vCPUs (Intel Xeon).", "optB88-vdW single point on a slab in our DFT code, with a search for lower electronic states, 2 runs (108 to 112 atoms): 69 to 247 s each on 16 vCPUs (AMD EPYC, Intel Xeon).", "RPBE single point on a slab in our DFT code, with a search for lower electronic states, 2 runs (108 to 112 atoms): 87 to 180 s each on 16 vCPUs (AMD EPYC, Intel Xeon).", "searches for saddles and their ends with a learned potential, and not DFT (112 atoms): 20 s on one shared H100.", "rev-vdW-DF2 force constants of an adsorbate by finite differences in our DFT code (112 atoms): 506 s on 16 vCPUs (AMD EPYC)."]}